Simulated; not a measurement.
{"formula": "K3ScV2O8", "space_group": "P-3m1", "property": "band gap", "method": {"name": "HSE06, without phonons or spin–orbit coupling, but for the values that name the coupling", "program": "dft"}, "structure": {"cell": {"a": 5.755, "c": 7.422}, "sites": [["K", "1a", 0, 0, 0], ["K", "2d", "1/3", "2/3", 0.317], ["Sc", "1b", 0, 0, 0.5], ["V", "2d", "1/3", "2/3", 0.7502], ["O", "2d", "1/3", "2/3", 0.9718], ["O", "6i", 0.1704, 0.8296, 0.6681]], "relaxed_in": "r²SCAN", "starting_structure": "a measured one from the Crystallography Open Database"}, "values": {"band_gap_eV": 4.71, "gap_type": "indirect", "valence_top_at": "M", "conduction_bottom_at": "Γ", "least_direct_gap_eV": 4.8, "least_direct_gap_at": "Γ", "band_gap_with_spin_orbit_eV": 4.71}, "ground_state": {"method": "r²SCAN", "program": "dft", "energy_above_hull_meV_per_atom": 0, "band_gap_eV": 3.52, "magnetic_order": "none"}, "notes_on_the_results": {"notes": ["Spin–orbit coupling doesn't change the gap in r²SCAN on this structure, and so is taken not to change HSE06's."], "on_the_method": {"known_error": "In our tests on 35 oxides of early transition metals to which it gave over 4 eV, HSE06's gap was always wider than the measured one, mostly an edge of absorption, by 1.0 eV on average."}}, "run_times": {"this_property": ["HSE06 single point with band energies (14 atoms, 36 k-points, bands at 3 k-points): 18 s on 16 vCPUs (AMD EPYC).", "r²SCAN+SOC single point with band energies (14 atoms, 48 k-points, with a search for the band edges over many further k-points): 14 s on 16 vCPUs (AMD EPYC).", "Together these used 8.5 vCPU-minutes.", "Of these, the runs added for a study of the band edges with spin–orbit coupling (methods run: r²SCAN+SOC) used 3.7 vCPU-minutes.", "A calculation may also rest on runs that weren't added for it."]}}